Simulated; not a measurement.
{"formula": "AgAlO2", "space_group": "R-3m", "property": "self-trapping of a carrier as a small polaron", "of": {"carrier": "hole"}, "method": {"name": "r²SCAN supercell at one k-point, searched from several distortions in PBEsol, with the carrier's self-interaction avoided by taking its energy from an orbital of the distorted, neutral cell and its forces from a run with a twentieth of it, and corrected for the cell's size", "program": "VASP 6.6.1, with our DFT code for the permittivities, and pydefect 0.10.1 for the correction", "known_error": "In 34 cases in oxides and halides, of which only three were free holes, it agreed with measurement on whether a carrier traps itself."}, "notes": ["The remaining notes are on the crystal's structure and ground state.", "r²SCAN puts Cu's and Ag's filled d levels too high, so such a compound's gap is typically 0.8 to 1.5 eV too narrow, and can close."], "values": {"trapping_energy_eV": null}, "structure": {"cell": {"a": 2.88, "c": 18.39}, "sites": [["Ag", "3a", 0, 0, 0], ["Al", "3b", 0, 0, 0.5], ["O", "6c", 0, 0, 0.1148]], "relaxed_in": "r²SCAN", "starting_structure": "a calculated one from the Materials Cloud three-dimensional crystals database, as copied in the data set Massive Atomic Diversity"}, "ground_state": {"method": "r²SCAN", "program": "our DFT code", "energy_above_hull_meV_per_atom": 0, "magnetic_order": "none"}, "notes_on_the_results": {"notes": ["The supercell has 72 atoms, and its images lie 9.5 Å apart. In that cell, at one mean-value k-point, away from Γ, VASP relaxed five starting distortions with PBEsol, in which none gave a state that counts as trapped, and then the likeliest of them with r²SCAN. In r²SCAN, at that k-point, the undistorted cell's highest filled orbital is 64% on Ag and 36% on O, counting only what lies within spheres about the atoms. The hole's level is the energy of the highest filled orbital of the distorted, neutral cell.", "Self-trapping energy: not settled, since the hole keeps mostly to one part of the cell, but no two atoms hold a fifth of its orbital, which is the least that counts as localised here.", "No starting structure that finished left the hole localised."]}, "run_times": {"this_property": ["Our DFT code, r²SCAN single point (4 atoms, 256 k-points): 3 s on 4 vCPUs (AMD EPYC).", "Our DFT code, r²SCAN DFPT Γ-point phonons, permittivity and Born charges with their ground state (4 atoms, 256 k-points, 256-point k-mesh for the density and further k-points of its own for the field's response): 12 s on 4 vCPUs (AMD EPYC)."]}}